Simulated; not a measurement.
{"formula": "Sc3Ru3Ge2As", "space_group": "P-62m", "property": "Bader charges", "method": {"name": "r²SCAN, with Bader's analysis of the density", "program": "our DFT code", "known_error": "In our tests on over 100 crystals, our DFT code's and VASP's mean charges of an element differed by 0.01 e in the median, and by about 0.3 e at most, in perchlorates, where our DFT code's match a calculation with all the electrons."}, "notes": ["A Bader charge is not an oxidation state: in a salt it's usually smaller, and in an alloy it also counts how the atoms share the space.", "Our own script averages the atoms' charges, and gives any maximum of the density on a bond between two like atoms of a non-metal or metalloid to those atoms.", "Electrons between the atoms, as in an electride, count as an atom's unless the density has a maximum there."], "values": {"mean_charges_e": {"Sc": 1.58, "Ru": -0.69, "Ge": -1.12, "As": -0.44}, "mean_basin_volumes_Å3": {"Sc": 10.4, "Ru": 19.4, "Ge": 20.6, "As": 15.2}}, "structure": {"cell": {"a": 6.863, "c": 3.574}, "sites": [["Sc", "3f", 0.405, 0, 0], ["Ru", "3g", 0.7538, 0, 0.5], ["Ge", "2d", "1/3", "2/3", 0.5], ["As", "1a", 0, 0, 0]], "relaxed_in": "r²SCAN", "starting_structure": "a calculated one from the Open Quantum Materials Database"}, "ground_state": {"method": "r²SCAN", "program": "our DFT code", "energy_above_hull_meV_per_atom": 76, "magnetic_order": "none"}, "run_times": {"this_property": ["Our DFT code, r²SCAN single point with Bader charges (9 atoms, 896 k-points): 45 s on 4 vCPUs (Intel Xeon)."]}}